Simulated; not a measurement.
{"formula": "ScIn3", "space_group": "Pm-3m", "property": "pair of antisites", "of": {"defect": "In and Sc on each other's sites", "charge": 0}, "method": {"name": "r²SCAN supercell, relaxed in a fixed cell", "program": "dft", "known_error": "It wasn't checked against measurement; in our tests larger cells changed it by up to 0.52 eV, and may change it by more where the two atoms aren't neighbours or leave their sites."}, "notes": ["Two nearby atoms of unlike elements, from among In and Sc, were exchanged in a supercell of 48 atoms that repeats every 11.0 Å, and all atoms were relaxed in the fixed cell."], "values": {"energy_to_exchange_two_nearby_atoms_eV": 1.68}, "structure": {"cell": {"a": 4.491}, "sites": [["Sc", "1a", 0, 0, 0], ["In", "3c", 0, 0.5, 0.5]], "relaxed_in": "r²SCAN", "starting_structure": "a measured one from the Crystallography Open Database"}, "ground_state": {"method": "r²SCAN", "program": "dft", "energy_above_hull_meV_per_atom": 0, "magnetic_order": "none"}, "notes_on_the_results": {"notes": ["The pair is In–Sc (3.18 Å), whose exchange takes 1.68 eV.", "The mean distance to the atoms that were nearest to each site goes from 3.18 to 3.16 Å with Sc on In's site (9 In and 3 Sc, which end at 3.07 to 3.38 Å) and from 3.18 to 3.18 Å with In on Sc's site (1 Sc and 11 In).", "The final run's finer k-points raised the swap's energy by 0.12 eV, which is included. A learned potential (PET-OMat) gave DFT its first guess, and found no other low minimum by pushing the atoms around this pair, leaving aside any in which it goes back."]}, "run_times": {"this_property": ["The learned potential PET-OMat, relaxations of a supercell with an antisite pair (48 atoms, 1 defect position): 21 s on 16 vCPUs (AMD EPYC).", "r²SCAN relaxation in a fixed cell, 2 runs (48 atoms, 20 k-points, 4 steps): 55 to 74 s each on 16 vCPUs (AMD EPYC).", "r²SCAN single point, 4 runs: from 16 s (4 atoms, 1,620 k-points) to 3.8 min (48 atoms, 135 k-points) on 16 vCPUs (AMD EPYC), summing to 8.9 min.", "r²SCAN single point (4 atoms, 240 k-points): 5 s on 4 vCPUs (AMD EPYC).", "Together these used 3.0 vCPU-hours.", "Its runs, timed or not, include those on the perfect crystal."]}}